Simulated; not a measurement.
{"material": "amorphous Ga₂Sr₂O₅ on Si", "family": "amorphous insulators on silicon, germanium and other cubic channels", "design": {"channel": "Si", "host": "Ga", "guest": "Sr", "share": 0.5, "nitrogen": 0}, "what": "one periodic stack of amorphous Ga₂Sr₂O₅ and Si(001), with two interfaces", "formula": "Ga28Sr28O86Si88", "method": "A stack is periodic, with two abrupt interfaces on Si(001), and has no native oxide, interlayer, hydrogen or fixed charge. The insulator has just enough extra anions to take the electrons of the faces' cut bonds. The insulator was melted and quenched between the faces by the learned potential PET-MAD, with every mass set to 25 u, under restraints that keep the channel whole, its back bonds free of anions, the anions apart and the film unpolarised. Then r²SCAN relaxed it for up to about eight steps at one k-point, with the channel's inner planes held, and lined up the two sides by the potentials at their atoms. The insulator's edges are medians over 6 cells of the glass alone, which PET-MAD quenched and r²SCAN relaxed. They are from PBE0 with 1/ε∞ of exact exchange, in one snapshot of PET-MAD's zero-point and 300 K vibrations. The channel's edges are HSE06's at r²SCAN's lattice, with the valence edge raised as spin–orbit coupling raises r²SCAN's. The code is our DFT code, but for the channel's lattice and spin–orbit shift and the glass's ε∞, which are VASP's.", "check_against_measurements": {"summary": "This method failed its check, against internal photoemission from one group on 12 channels and photoemission from seven groups on silicon. Between channels, a change in the insulator's conduction edge over the channel's valence edge was 0.68 eV off (root mean square), where 0.5 was allowed and predicting no change gives 0.70. A change of insulator was 0.69 eV off for electrons, against 0.64, and 0.87 for holes, against 0.92. Without silica, both were about twice as far off as predicting no change. Against internal photoemission, the conduction edges of insulators other than silica lay 0.5 eV too low on silicon, on average, and 0.5 eV too high on germanium. Barriers for holes were 0.7 eV too high on average, and Al₂O₃'s and HfO₂'s on silicon 0.9 to 2.3 eV too high. Nine of the alloy channels weren't compared, SiGe among them. The channel's gap, which the barrier for electrons subtracts, is unchecked, as are the density, the permittivity and the bonds.", "properties": {}}, "caveats": ["The potential feels no long-range field, and it sets where the ions near the interface end up, and so the interface's dipole. Melting eight pairs again in r²SCAN moved their mean barriers by up to 0.7 eV, and the standard errors leave that out.", "A stack has a gap if r²SCAN gives it over 0.3 eV at its one k-point. The others are averaged in, and the mean is unsound if they are the majority.", "By our own rule, a cell is partly crystallised if its cations' strongest Bragg peak is over half a perfect crystal's. Glassy ones have 0.15 to 0.4 of it, and some lie between.", "The hybrid's gaps of these glasses can miss those of real films by about 2 eV either way. Silica's is 9.9 eV against a measured 8.9 (Afanas'ev and Stesmans, 2000)."], "this_stack": {"electron_barrier_ev": 1.043, "hole_barrier_ev": 3.102, "r2scan_gap_at_one_k_point_ev": 1.244}, "mean_of_all_stacks": {"electron_barrier_ev": 0.602, "hole_barrier_ev": 3.541, "percent_with_a_gap": 90.0}, "partly_crystallised": false, "strongest_bragg_peak_of_the_cations": 0.169, "mean_atom_of_the_channel_faces": {"bonds_to_insulator_anions": 2.0, "bonds_to_insulator_cations": 0.0, "bonds_along_the_face": 0.0, "share_with_under_four_bonds": 0.0}, "largest_force_left_ev_angstrom": 0.051, "quench_ps": 13.8, "structure_from_learned_potential": {"lattice_angstrom": [[10.88, 0.0, 0.0], [0.0, 10.88, 0.0], [0.0, 0.0, 34.535]], "sites_fractional": [["Si", 0.0267, 0.0229, 0.3966], ["Si", 0.2394, 0.2321, 0.3911], ["Si", 0.0142, 0.5311, 0.388], ["Si", 0.2255, 0.727, 0.3992], ["Si", 0.5091, 0.0294, 0.3943], ["Si", 0.7315, 0.2266, 0.3965], ["Si", 0.5242, 0.5155, 0.3974], ["Si", 0.7381, 0.7205, 0.3928], ["Si", 0.1248, 0.3766, 0.3552], ["Si", 0.3794, 0.1303, 0.351], ["Si", 0.1281, 0.8744, 0.3572], ["Si", 0.3745, 0.6233, 0.359], ["Si", 0.6314, 0.3761, 0.3569], ["Si", 0.8772, 0.1232, 0.3574], ["Si", 0.6254, 0.8773, 0.3587], ["Si", 0.8772, 0.6333, 0.3487], ["Si", 0.9979, 0.2509, 0.3161], ["Si", 0.2513, 0.9979, 0.3154], ["Si", 0.0052, 0.7601, 0.3137], ["Si", 0.253, 0.5006, 0.3164], ["Si", 0.5056, 0.2573, 0.3147], ["Si", 0.7512, 0.9985, 0.317], ["Si", 0.4985, 0.7514, 0.3178], ["Si", 0.751, 0.4984, 0.3145], ["Si", 0.125, 0.125, 0.2757], ["Si", 0.375, 0.375, 0.2757], ["Si", 0.125, 0.625, 0.2757], ["Si", 0.375, 0.875, 0.2757], ["Si", 0.625, 0.125, 0.2757], ["Si", 0.875, 0.375, 0.2757], ["Si", 0.625, 0.625, 0.2757], ["Si", 0.875, 0.875, 0.2757], ["Si", 0.0, 0.0, 0.2363], ["Si", 0.25, 0.25, 0.2363], ["Si", 0.0, 0.5, 0.2363], ["Si", 0.25, 0.75, 0.2363], ["Si", 0.5, 0.0, 0.2363], ["Si", 0.75, 0.25, 0.2363], ["Si", 0.5, 0.5, 0.2363], ["Si", 0.75, 0.75, 0.2363], ["Si", 0.125, 0.375, 0.1969], ["Si", 0.375, 0.125, 0.1969], ["Si", 0.125, 0.875, 0.1969], ["Si", 0.375, 0.625, 0.1969], ["Si", 0.625, 0.375, 0.1969], ["Si", 0.875, 0.125, 0.1969], ["Si", 0.625, 0.875, 0.1969], ["Si", 0.875, 0.625, 0.1969], ["Si", 0.0, 0.25, 0.1575], ["Si", 0.25, 0.0, 0.1575], ["Si", 0.0, 0.75, 0.1575], ["Si", 0.25, 0.5, 0.1575], ["Si", 0.5, 0.25, 0.1575], ["Si", 0.75, 0.0, 0.1575], ["Si", 0.5, 0.75, 0.1575], ["Si", 0.75, 0.5, 0.1575], ["Si", 0.125, 0.125, 0.1181], ["Si", 0.375, 0.375, 0.1181], ["Si", 0.125, 0.625, 0.1181], ["Si", 0.375, 0.875, 0.1181], ["Si", 0.625, 0.125, 0.1181], ["Si", 0.875, 0.375, 0.1181], ["Si", 0.625, 0.625, 0.1181], ["Si", 0.875, 0.875, 0.1181], ["Si", 0.0057, 0.9947, 0.0813], ["Si", 0.2477, 0.2509, 0.0797], ["Si", 0.9965, 0.5043, 0.078], ["Si", 0.2507, 0.7497, 0.0771], ["Si", 0.5017, 0.9983, 0.0775], ["Si", 0.7486, 0.2509, 0.0783], ["Si", 0.4999, 0.4998, 0.0776], ["Si", 0.7514, 0.7507, 0.0771], ["Si", 0.1139, 0.3689, 0.0408], ["Si", 0.3749, 0.1279, 0.0404], ["Si", 0.1301, 0.8826, 0.0387], ["Si", 0.3655, 0.6162, 0.0366], ["Si", 0.6339, 0.3822, 0.0372], ["Si", 0.8754, 0.1132, 0.0448], ["Si", 0.6248, 0.8737, 0.0359], ["Si", 0.8823, 0.6331, 0.036], ["Si", 0.0009, 0.2234, 0.0044], ["Si", 0.228, 0.0335, 0.9985], ["Si", 0.9957, 0.7795, 0.9971], ["Si", 0.2514, 0.4618, 0.9986], ["Si", 0.483, 0.2737, 0.0034], ["Si", 0.7833, 0.9834, 0.9996], ["Si", 0.5116, 0.722, 0.999], ["Si", 0.7401, 0.5274, 0.9962], ["Sr", 0.4717, 0.1912, 0.6562], ["Ga", 0.0101, 0.015, 0.717], ["O", 0.2902, 0.7408, 0.7938], ["O", 0.2834, 0.0038, 0.9559], ["Ga", 0.2721, 0.8654, 0.5827], ["O", 0.8873, 0.8817, 0.9854], ["Ga", 0.4772, 0.4868, 0.8567], ["O", 0.7977, 0.4847, 0.4887], ["O", 0.4322, 0.3829, 0.8163], ["Sr", 0.5292, 0.7965, 0.4627], ["O", 0.1933, 0.4774, 0.9556], ["Ga", 0.3683, 0.6966, 0.6465], ["O", 0.8982, 0.9946, 0.5388], ["O", 0.5834, 0.8858, 0.5746], ["O", 0.7662, 0.5164, 0.6836], ["O", 0.4902, 0.4567, 0.4389], ["Ga", 0.2052, 0.3171, 0.4751], ["O", 0.2443, 0.38, 0.7162], ["O", 0.2077, 0.297, 0.8686], ["Ga", 0.8026, 0.0254, 0.6535], ["O", 0.1165, 0.7197, 0.8678], ["Ga", 0.9499, 0.7022, 0.8577], ["O", 0.4733, 0.9856, 0.8103], ["O", 0.2815, 0.2835, 0.6333], ["O", 0.213, 0.1795, 0.5051], ["Ga", 0.8266, 0.6532, 0.4807], ["Ga", 0.287, 0.9514, 0.6807], ["Ga", 0.8879, 0.3846, 0.4563], ["O", 0.0577, 0.4292, 0.6535], ["Sr", 0.9712, 0.5505, 0.7078], ["O", 0.6297, 0.0177, 0.6472], ["O", 0.1801, 0.4931, 0.8162], ["Sr", 0.4387, 0.2369, 0.7519], ["Sr", 0.7225, 0.1, 0.5759], ["O", 0.1062, 0.8455, 0.5764], ["Ga", 0.0168, 0.4357, 0.8129], ["O", 0.7448, 0.5507, 0.5741], ["Sr", 0.0653, 0.9367, 0.9117], ["O", 0.5077, 0.1418, 0.5597], ["O", 0.8018, 0.2963, 0.5529], ["O", 0.0203, 0.1877, 0.7217], ["Ga", 0.2295, 0.6486, 0.8334], ["O", 0.8451, 0.9903, 0.7034], ["O", 0.0356, 0.3348, 0.4733], ["O", 0.7478, 0.2647, 0.9008], ["O", 0.9096, 0.4956, 0.4188], ["O", 0.1213, 0.9882, 0.6783], ["Sr", 0.2624, 0.6719, 0.9294], ["O", 0.8706, 0.9306, 0.6149], ["O", 0.3637, 0.6175, 0.866], ["Sr", 0.2946, 0.1829, 0.5696], ["Sr", 0.9896, 0.1968, 0.5264], ["Ga", 0.4452, 0.4964, 0.4897], ["O", 0.3561, 0.9606, 0.625], ["Sr", 0.5174, 0.9836, 0.9473], ["Sr", 0.7867, 0.2304, 0.7186], ["O", 0.0111, 0.9441, 0.7647], ["Sr", 0.6873, 0.7502, 0.7005], ["Sr", 0.2318, 0.9966, 0.4651], ["Ga", 0.2704, 0.344, 0.8227], ["O", 0.4351, 0.9917, 0.4325], ["Ga", 0.7219, 0.4342, 0.5356], ["O", 0.0827, 0.1226, 0.5854], ["Sr", 0.7464, 0.2656, 0.8225], ["O", 0.6124, 0.5809, 0.8462], ["O", 0.2242, 0.2311, 0.7848], ["O", 0.7081, 0.0369, 0.834], ["O", 0.9205, 0.5428, 0.8412], ["Ga", 0.1269, 0.297, 0.7449], ["O", 0.5355, 0.7482, 0.6456], ["O", 0.4974, 0.1342, 0.8915], ["O", 0.4621, 0.7625, 0.9565], ["O", 0.9081, 0.2652, 0.9706], ["O", 0.2672, 0.7769, 0.4412], ["O", 0.5667, 0.6043, 0.7404], ["Sr", 0.075, 0.1953, 0.6499], ["O", 0.3714, 0.069, 0.707], ["O", 0.3665, 0.3641, 0.9906], ["O", 0.143, 0.1205, 0.403], ["O", 0.1196, 0.6201, 0.4083], ["O", 0.1403, 0.0345, 0.8536], ["O", 0.7384, 0.404, 0.7632], ["O", 0.5216, 0.215, 0.9617], ["Ga", 0.5511, 0.0227, 0.857], ["O", 0.83, 0.1913, 0.6439], ["Ga", 0.6326, 0.0054, 0.7844], ["O", 0.604, 0.875, 0.8809], ["O", 0.339, 0.5433, 0.6644], ["Ga", 0.0751, 0.1851, 0.8608], ["O", 0.6004, 0.9994, 0.4965], ["O", 0.2815, 0.4496, 0.4965], ["O", 0.6443, 0.1554, 0.7655], ["O", 0.621, 0.6309, 0.4064], ["O", 0.6176, 0.1304, 0.409], ["O", 0.3366, 0.7144, 0.5942], ["O", 0.7864, 0.5043, 0.953], ["Ga", 0.8724, 0.8489, 0.7708], ["Sr", 0.7512, 0.5981, 0.7922], ["Sr", 0.8636, 0.7491, 0.5628], ["O", 0.1195, 0.1381, 0.9884], ["O", 0.8668, 0.814, 0.8244], ["Sr", 0.219, 0.9753, 0.7943], ["O", 0.5588, 0.4091, 0.5189], ["O", 0.7978, 0.7543, 0.4345], ["O", 0.8694, 0.0122, 0.8952], ["O", 0.844, 0.7553, 0.8952], ["Sr", 0.957, 0.4154, 0.9191], ["O", 0.4297, 0.6556, 0.5038], ["Sr", 0.6557, 0.6509, 0.9132], ["Ga", 0.5002, 0.9855, 0.5392], ["O", 0.972, 0.6964, 0.5024], ["O", 0.0193, 0.195, 0.9114], ["O", 0.3063, 0.7848, 0.6886], ["Sr", 0.4997, 0.7571, 0.8177], ["Sr", 0.5462, 0.6634, 0.5638], ["Sr", 0.1911, 0.6588, 0.4997], ["O", 0.5687, 0.3275, 0.7009], ["Ga", 0.6471, 0.4648, 0.7201], ["Ga", 0.5856, 0.2697, 0.9136], ["Ga", 0.7806, 0.9012, 0.8679], ["Sr", 0.8156, 0.9341, 0.4785], ["Sr", 0.3423, 0.5997, 0.7337], ["O", 0.0746, 0.7491, 0.9591], ["O", 0.6244, 0.6259, 0.9888], ["O", 0.0171, 0.4193, 0.7605], ["Sr", 0.5454, 0.2117, 0.4783], ["O", 0.9681, 0.2865, 0.8331], ["O", 0.874, 0.7096, 0.7421], ["O", 0.7772, 0.2634, 0.4406], ["O", 0.6914, 0.8597, 0.7677], ["O", 0.7384, 0.0586, 0.9616], ["Sr", 0.2863, 0.246, 0.9287], ["O", 0.335, 0.935, 0.5366], ["O", 0.2989, 0.2729, 0.4321], ["O", 0.4964, 0.4077, 0.9036], ["Ga", 0.0022, 0.9771, 0.5824], ["Ga", 0.5267, 0.9033, 0.6247], ["Ga", 0.8514, 0.1504, 0.9262], ["O", 0.7102, 0.7406, 0.5083], ["Sr", 0.8357, 0.4101, 0.6229], ["Ga", 0.2291, 0.4168, 0.6615], ["O", 0.9972, 0.9841, 0.4403]]}, "structure_after_r2scan": {"lattice_angstrom": [[10.88, 0.0, 0.0], [0.0, 10.88, 0.0], [0.0, 0.0, 34.535]], "sites_fractional": [["Si", 0.0246, 0.0218, 0.3962], ["Si", 0.2369, 0.2314, 0.3905], ["Si", 0.0139, 0.5366, 0.3887], ["Si", 0.2265, 0.7316, 0.3973], ["Si", 0.5082, 0.0298, 0.393], ["Si", 0.732, 0.2284, 0.3942], ["Si", 0.5221, 0.5166, 0.3965], ["Si", 0.732, 0.7245, 0.3923], ["Si", 0.122, 0.3784, 0.3561], ["Si", 0.3772, 0.1309, 0.3505], ["Si", 0.1251, 0.8753, 0.3564], ["Si", 0.3729, 0.623, 0.3585], ["Si", 0.6298, 0.378, 0.3562], ["Si", 0.8775, 0.123, 0.3567], ["Si", 0.6218, 0.8772, 0.3575], ["Si", 0.8749, 0.6355, 0.3492], ["Si", 0.9986, 0.2514, 0.316], ["Si", 0.25, 0.9977, 0.3149], ["Si", 0.0038, 0.759, 0.3133], ["Si", 0.2511, 0.4999, 0.3162], ["Si", 0.505, 0.2569, 0.3142], ["Si", 0.7502, 0.9986, 0.3165], ["Si", 0.4973, 0.7496, 0.317], ["Si", 0.7517, 0.4993, 0.3143], ["Si", 0.125, 0.125, 0.2757], ["Si", 0.375, 0.375, 0.2757], ["Si", 0.125, 0.625, 0.2757], ["Si", 0.375, 0.875, 0.2757], ["Si", 0.625, 0.125, 0.2757], ["Si", 0.875, 0.375, 0.2757], ["Si", 0.625, 0.625, 0.2757], ["Si", 0.875, 0.875, 0.2757], ["Si", 0.0, 0.0, 0.2363], ["Si", 0.25, 0.25, 0.2363], ["Si", 0.0, 0.5, 0.2363], ["Si", 0.25, 0.75, 0.2363], ["Si", 0.5, 0.0, 0.2363], ["Si", 0.75, 0.25, 0.2363], ["Si", 0.5, 0.5, 0.2363], ["Si", 0.75, 0.75, 0.2363], ["Si", 0.125, 0.375, 0.1969], ["Si", 0.375, 0.125, 0.1969], ["Si", 0.125, 0.875, 0.1969], ["Si", 0.375, 0.625, 0.1969], ["Si", 0.625, 0.375, 0.1969], ["Si", 0.875, 0.125, 0.1969], ["Si", 0.625, 0.875, 0.1969], ["Si", 0.875, 0.625, 0.1969], ["Si", 0.0, 0.25, 0.1575], ["Si", 0.25, 0.0, 0.1575], ["Si", 0.0, 0.75, 0.1575], ["Si", 0.25, 0.5, 0.1575], ["Si", 0.5, 0.25, 0.1575], ["Si", 0.75, 0.0, 0.1575], ["Si", 0.5, 0.75, 0.1575], ["Si", 0.75, 0.5, 0.1575], ["Si", 0.125, 0.125, 0.1181], ["Si", 0.375, 0.375, 0.1181], ["Si", 0.125, 0.625, 0.1181], ["Si", 0.375, 0.875, 0.1181], ["Si", 0.625, 0.125, 0.1181], ["Si", 0.875, 0.375, 0.1181], ["Si", 0.625, 0.625, 0.1181], ["Si", 0.875, 0.875, 0.1181], ["Si", 0.0064, 0.9935, 0.0814], ["Si", 0.2486, 0.2491, 0.0797], ["Si", 0.998, 0.5024, 0.0781], ["Si", 0.2521, 0.7479, 0.0774], ["Si", 0.5028, 0.9966, 0.0776], ["Si", 0.7496, 0.2491, 0.0787], ["Si", 0.5006, 0.4976, 0.0775], ["Si", 0.7526, 0.7486, 0.0772], ["Si", 0.1133, 0.3654, 0.0407], ["Si", 0.3749, 0.1245, 0.0405], ["Si", 0.1308, 0.8794, 0.0391], ["Si", 0.3646, 0.6126, 0.0366], ["Si", 0.6337, 0.3778, 0.0373], ["Si", 0.8736, 0.1099, 0.045], ["Si", 0.6246, 0.8701, 0.0359], ["Si", 0.8826, 0.6294, 0.0361], ["Si", 0.0016, 0.2169, 0.0047], ["Si", 0.2288, 0.0289, 0.999], ["Si", 0.9965, 0.7757, 0.9978], ["Si", 0.2524, 0.4565, 0.9989], ["Si", 0.4829, 0.2692, 0.0036], ["Si", 0.7835, 0.9783, 1.0], ["Si", 0.5122, 0.7167, 0.9995], ["Si", 0.7399, 0.5226, 0.9971], ["Sr", 0.4673, 0.1864, 0.6529], ["Ga", 0.007, 0.0084, 0.7166], ["O", 0.2867, 0.7315, 0.7943], ["O", 0.2826, 0.9971, 0.9562], ["Ga", 0.27, 0.8689, 0.5821], ["O", 0.8899, 0.8794, 0.9856], ["Ga", 0.4767, 0.4746, 0.8564], ["O", 0.7852, 0.4899, 0.4876], ["O", 0.4307, 0.3734, 0.8156], ["Sr", 0.5183, 0.8039, 0.4633], ["O", 0.1932, 0.4713, 0.9557], ["Ga", 0.3654, 0.6976, 0.6462], ["O", 0.8966, 0.0024, 0.5372], ["O", 0.5796, 0.8856, 0.5746], ["O", 0.7628, 0.5059, 0.6867], ["O", 0.4876, 0.455, 0.438], ["Ga", 0.1966, 0.3181, 0.4737], ["O", 0.2063, 0.4015, 0.7145], ["O", 0.2099, 0.2856, 0.8673], ["Ga", 0.7995, 0.0219, 0.6527], ["O", 0.1165, 0.7072, 0.8686], ["Ga", 0.9498, 0.6903, 0.8592], ["O", 0.4758, 0.9714, 0.8102], ["O", 0.272, 0.2848, 0.634], ["O", 0.2062, 0.1842, 0.5049], ["Ga", 0.8142, 0.6594, 0.4794], ["Ga", 0.285, 0.949, 0.6803], ["Ga", 0.8794, 0.3909, 0.4558], ["O", 0.0449, 0.4305, 0.6482], ["Sr", 0.9762, 0.5398, 0.7079], ["O", 0.6284, 0.0115, 0.6486], ["O", 0.176, 0.4834, 0.8149], ["Sr", 0.4453, 0.2218, 0.7524], ["Sr", 0.7206, 0.105, 0.5753], ["O", 0.1049, 0.8509, 0.575], ["Ga", 0.0136, 0.4237, 0.8146], ["O", 0.7323, 0.554, 0.573], ["Sr", 0.0682, 0.9305, 0.9132], ["O", 0.498, 0.1386, 0.5753], ["O", 0.794, 0.3019, 0.5519], ["O", 0.0144, 0.1814, 0.7213], ["Ga", 0.2277, 0.637, 0.8337], ["O", 0.8444, 0.9825, 0.702], ["O", 0.0274, 0.3381, 0.4725], ["O", 0.7477, 0.2531, 0.9003], ["O", 0.9113, 0.5085, 0.4211], ["O", 0.119, 0.9844, 0.6779], ["Sr", 0.263, 0.6654, 0.9301], ["O", 0.8686, 0.9337, 0.6127], ["O", 0.3625, 0.6043, 0.8656], ["Sr", 0.2881, 0.1982, 0.5692], ["Sr", 0.9843, 0.2066, 0.5272], ["Ga", 0.436, 0.4993, 0.4884], ["O", 0.3535, 0.9558, 0.6262], ["Sr", 0.5165, 0.9755, 0.9484], ["Sr", 0.782, 0.2263, 0.7179], ["O", 0.0109, 0.9344, 0.764], ["Sr", 0.6858, 0.7401, 0.7017], ["Sr", 0.2288, 0.0017, 0.4654], ["Ga", 0.2689, 0.3355, 0.8212], ["O", 0.4391, 0.0009, 0.4333], ["Ga", 0.7107, 0.4371, 0.5345], ["O", 0.0798, 0.1272, 0.5849], ["Sr", 0.7479, 0.2511, 0.8227], ["O", 0.6112, 0.5701, 0.8464], ["O", 0.2233, 0.2292, 0.7816], ["O", 0.7097, 0.0234, 0.8345], ["O", 0.9195, 0.5298, 0.8437], ["Ga", 0.115, 0.2951, 0.745], ["O", 0.5336, 0.7451, 0.6459], ["O", 0.4994, 0.121, 0.8915], ["O", 0.4628, 0.7559, 0.9566], ["O", 0.9094, 0.2566, 0.9702], ["O", 0.2698, 0.7854, 0.4388], ["O", 0.5608, 0.599, 0.7416], ["Sr", 0.0678, 0.1939, 0.6497], ["O", 0.3689, 0.0668, 0.7065], ["O", 0.3683, 0.3606, 0.99], ["O", 0.1404, 0.1204, 0.4028], ["O", 0.1213, 0.6246, 0.4091], ["O", 0.1413, 0.0232, 0.8535], ["O", 0.7191, 0.3895, 0.7651], ["O", 0.5213, 0.208, 0.962], ["Ga", 0.5523, 0.0076, 0.8574], ["O", 0.8249, 0.1893, 0.6434], ["Ga", 0.636, 0.9908, 0.7849], ["O", 0.6052, 0.8618, 0.8814], ["O", 0.3296, 0.5439, 0.6625], ["Ga", 0.0769, 0.174, 0.8611], ["O", 0.5963, 0.0304, 0.5021], ["O", 0.2724, 0.4517, 0.4941], ["O", 0.648, 0.1394, 0.7652], ["O", 0.6177, 0.6321, 0.4067], ["O", 0.6199, 0.1298, 0.4063], ["O", 0.3333, 0.718, 0.5941], ["O", 0.786, 0.4962, 0.9538], ["Ga", 0.8762, 0.8351, 0.7718], ["Sr", 0.7544, 0.5816, 0.7928], ["Sr", 0.8509, 0.7548, 0.5617], ["O", 0.1194, 0.132, 0.9885], ["O", 0.8715, 0.8026, 0.8253], ["Sr", 0.2185, 0.9619, 0.7941], ["O", 0.5471, 0.4093, 0.518], ["O", 0.7888, 0.7631, 0.4341], ["O", 0.871, 0.0012, 0.8959], ["O", 0.8423, 0.7436, 0.896], ["Sr", 0.9599, 0.4097, 0.9212], ["O", 0.418, 0.6583, 0.5018], ["Sr", 0.6535, 0.6411, 0.9135], ["Ga", 0.4953, 0.0003, 0.5437], ["O", 0.9588, 0.7001, 0.5021], ["O", 0.0211, 0.1852, 0.9115], ["O", 0.306, 0.783, 0.6893], ["Sr", 0.5, 0.7414, 0.8154], ["Sr", 0.5353, 0.667, 0.5619], ["Sr", 0.1734, 0.6559, 0.4917], ["O", 0.5595, 0.3217, 0.7008], ["Ga", 0.6371, 0.4569, 0.7215], ["Ga", 0.5865, 0.2572, 0.9137], ["Ga", 0.7821, 0.8893, 0.8689], ["Sr", 0.8079, 0.9467, 0.4776], ["Sr", 0.3348, 0.5966, 0.7326], ["O", 0.0743, 0.7431, 0.9596], ["O", 0.6251, 0.6212, 0.9887], ["O", 0.9946, 0.4057, 0.7626], ["Sr", 0.5342, 0.2219, 0.4696], ["O", 0.9687, 0.272, 0.8333], ["O", 0.8775, 0.6961, 0.7433], ["O", 0.7732, 0.2683, 0.4386], ["O", 0.6954, 0.8452, 0.7687], ["O", 0.7379, 0.0516, 0.9616], ["Sr", 0.2906, 0.2403, 0.9281], ["O", 0.3339, 0.9456, 0.5373], ["O", 0.2964, 0.2698, 0.4321], ["O", 0.4931, 0.3918, 0.9027], ["Ga", 0.0007, 0.9809, 0.5804], ["Ga", 0.5256, 0.9008, 0.625], ["Ga", 0.8528, 0.1414, 0.9262], ["O", 0.698, 0.7487, 0.5071], ["Sr", 0.8242, 0.4122, 0.6231], ["Ga", 0.2152, 0.4219, 0.659], ["O", 0.9947, 0.9835, 0.4401]]}, "definitions": "The barrier for holes is the channel's valence edge less the insulator's, and that for electrons is the insulator's conduction edge less the channel's. By our own rule, the glass's valence edge passes over one filled level for every 20 anions, which in oxides usually puts it 0.2 to 0.7 eV under the highest, and with nitrogen can put it further. Its conduction edge passes over up to as many empty levels that are spread over fewer than ten atoms.", "run_times": ["r²SCAN and HSE06 on the channel's crystal in our DFT code (8 atoms): 26 s on 16 vCPUs (Intel Xeon).", "melt, quench and vibrations of the glass with PET-MAD, 6 runs (108 atoms): 1,003 to 1,596 s each on 4 vCPUs (AMD EPYC, Intel Xeon).", "r²SCAN relaxation of the glass in our DFT code, 6 runs (108 atoms): 214 to 1,415 s each on 16 vCPUs (Intel Xeon).", "levels of the glass in our DFT code, once with HSE06 and twice with dielectric-dependent PBE0, 6 runs (108 atoms): 373 to 773 s each on 16 vCPUs (AMD EPYC, Intel Xeon).", "melt and quench of the insulator on the channel with PET-MAD, 10 runs (230 atoms): 695 to 1,423 s each on 16 vCPUs (AMD EPYC, Intel Xeon).", "r²SCAN relaxation of the stack in our DFT code, 10 runs (230 atoms): 183 to 708 s each on 16 vCPUs (AMD EPYC, Intel Xeon)."]}